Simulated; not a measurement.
{"formula": "LiCaAlF6", "space_group": "P-31c", "property": "the elastic constants, and the bulk, shear and Young's moduli", "method": {"name": "small strains, starting from the crystal as relaxed in vdW-DF2", "program": "VASP 6.6.1", "run_in": "vdW-DF2", "as_run": ["VASP strained the relaxed crystal, in vdW-DF2."], "in_general": "The cell is strained slightly along each independent direction, its atoms are relaxed, and the elastic constants are read from the stresses, in the ground state's own method and magnetic order. The moduli are Hill's means for a dense polycrystal at 0 K. They say how a perfect crystal gives at first, and nothing of when it yields or breaks. Our DFT code, VASP or ABINIT gives the forces and stresses, and our own scripts fit the constants to them. Outside our DFT code they also relax the atoms, and they correct VASP's stress for its cutoff."}, "notes": ["VASP strained the relaxed crystal, in vdW-DF2."], "caution": "Some of these results are doubtful; see the notes after them.", "values": {"bulk_modulus_in_GPa": null, "shear_modulus_in_GPa": null, "Young's_modulus_in_GPa": null}, "structure": {"cell": {"a": 5.092, "c": 9.764}, "sites": [["Li", "2c", "1/3", "2/3", 0.25], ["Ca", "2b", 0, 0, 0], ["Al", "2d", "2/3", "1/3", 0.25], ["F", "12i", 0.0281, 0.3754, 0.6427]], "relaxed_in": "vdW-DF2", "starting_structure": "a measured one from the Crystallography Open Database"}, "notes_on_the_results": {"notes": ["Stiffness: no reliable result. Two cells with opposite strains lie on average 0.06 meV per atom lower than they would if their stress were linear in the strain, so the stresses give no reliable elastic constants. That happens where the atoms are about to shift off their places, and any strain of that kind tips them.", "A linear fit to the stresses all the same gives, in GPa, C₁₁ = 118, C₁₂ = 42.4, C₁₃ = 49.6, C₃₃ = 105, C₄₄ = 49.8, C₁₅ = 17.7 (atoms relaxed under strains of about 1%, x along a and y in the plane of a and b). Hill's mean of those gives a bulk modulus of 69.3 GPa and a shear modulus of 37.4 GPa. These numbers may be far off, and don't count as results."]}, "run_times": {"this_calculation": ["The learned potential PET-OMat, finite-difference Hessian to precondition DFT's relaxation, 5 runs (18 atoms): 10 to 11 s each on 4 vCPUs (AMD EPYC), summing to 53 s.", "VASP, vdW-DF2 relaxation in a fixed cell for the elastic constants, 5 runs (18 atoms, 108 k-points): from 57 s (1 step) to 3.8 min (3 steps) on 32 vCPUs, summing to 15 min.", "Together these used 7.8 vCPU-hours."]}}